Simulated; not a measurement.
{"formula": "V5Mo4Cr2", "space_group": "P-1", "property": "plasma frequency and Fermi velocity", "method": {"name": "r²SCAN", "program": "The DFT code and BoltzTraP2 26.3.1", "known_error": "In our tests on 28 metals, its plasma frequencies missed the measured ones by 13% in the median and were mostly too high, most of all in the magnets Fe and FeSn, at 1.7 and 2.6 times the measured."}, "notes": ["BoltzTraP2 interpolated the bands from 7842 irreducible k-points. The sums over the Fermi surface are at 300 K, without spin–orbit coupling. The plasma frequency is Drude's, unscreened. All electrons are taken to have one mean free path λ, which isn't calculated. Correlations that make electrons heavier are left out.", "These are the figures of the magnetic order that is given, and can change much with that order.", "The remaining notes are on the crystal's structure and ground state.", "r²SCAN puts the magnetic metals Cr, Fe and Co too low in energy beside many of their compounds, so one that has been made can seem unstable, most of all where that element is among its competing phases.", "r²SCAN can give a metal moments that are too large, or that the real one lacks, and can choose the wrong order."], "values": {"plasma_frequency_eV": 4.1, "rms_fermi_velocity_1e5_m_per_s": 3.41, "resistivity_times_mean_free_path_1e-16_ohm_m2": 11.0, "lowest_plasma_frequency_eV": 3.32, "highest_plasma_frequency_eV": 5.01, "resistivity_times_mean_free_path_along_best_axis_1e-16_ohm_m2": 7.95, "resistivity_times_mean_free_path_along_worst_axis_1e-16_ohm_m2": 15.2}, "structure": {"cell": {"a": 2.656, "b": 6.526, "c": 9.01, "alpha": 92.17, "beta": 95.43, "gamma": 97.62}, "sites": [["V", "1a", 0, 0, 0], ["V", "2i", 0.3637, 0.2658, 0.8155], ["V", "2i", 0.4527, 0.0844, 0.2749], ["Mo", "2i", 0.1789, 0.6412, 0.9095], ["Mo", "2i", 0.275, 0.4538, 0.364], ["Cr", "2i", 0.0913, 0.8259, 0.4551]], "relaxed_in": "r²SCAN", "starting_structure": "a calculated one from the Alexandria database"}, "ground_state": {"method": "r²SCAN", "program": "dft", "energy_above_hull_meV_per_atom": 83, "magnetic_order": "antiferromagnetic"}, "notes_on_the_results": {"notes": ["The plasma frequency is 5.01 eV at 5° from a, 3.76 at 6° from the normal to the ac plane and 3.32 normal to the ab plane, with a root mean square of 4.10. On their own k-mesh, these sums have 0.77 states per eV and atom at the Fermi level.", "The resistivity times λ is 7.95 × 10⁻¹⁶ Ω m² at 7° from a, 12.2 at 9° from the normal to the ac plane and 15.2 at 3° from the normal to the ab plane, with a harmonic mean of 11.0."]}, "run_times": {"this_property": ["r²SCAN single point with band energies, 44 runs (22 atoms, 320 k-points, spin-polarised): from 1.7 min to 6.1 min (both of those: bands at 325 k-points) on 16 vCPUs, summing to 2.2 h.", "BoltzTraP2, band interpolation and Boltzmann transport, 4 runs (22 atoms, 32 bands): from 5 s (127 irreducible k-points) to 67 s (2,926 irreducible k-points) on 4 vCPUs, summing to 88 s.", "BoltzTraP2, band interpolation and Boltzmann transport (22 atoms, 32 bands, 7,842 irreducible k-points): 2.5 min on 32 vCPUs (AMD EPYC).", "Together these used 36 vCPU-hours."]}}